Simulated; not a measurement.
{"step": "Si–H → bare Si + H in a nearby bond, in a cell of charge +1", "site": "a dangling bond on Si, backed by two Si and one Ge", "place": "0.4 Å into the Si₀.₇₅Ge₀.₂₅ from interface 1, the upper (001) face of Si₀.₇₅Ge₀.₂₅ under SiO₂", "stack": "HfO₂/SiO₂ on Si₀.₇₅Ge₀.₂₅(001)", "series": ["H that leaves one passivated site, to end in a nearby bond (at H104, a dangling bond on Si, backed by two Si and one Ge) in a stack of HfO₂/SiO₂ on Si₀.₇₅Ge₀.₂₅(001), by the charge", "the step X–H → bare X + H in a nearby bond, in a cell of charge +1 (X is the site's own atom), at the dangling bonds in a stack of HfO₂/SiO₂ on Si₀.₇₅Ge₀.₂₅(001)", "X–H → bare X + H in a nearby bond, in a cell of charge +1 (X is the site's own atom), at the dangling bond that H104 leaves in a stack of HfO₂/SiO₂ on Si(001), and in stacks of the same bonding, by the channel's share of Ge"], "model": "The clean cell has 289 atoms and is 10.9 × 10.9 Å in the plane. It repeats 16 Å of Si₀.₇₅Ge₀.₂₅, 6 Å of amorphous SiO₂, 10 Å of amorphous HfO₂ and 6 Å of amorphous SiO₂, with no vacuum. The cell is a periodic stack of 16 Å of Si₀.₇₅Ge₀.₂₅(001), at Si's r²SCAN lattice in the plane, and 10 Å of amorphous HfO₂, of about 9.5 g/cm³, with 6 Å of amorphous SiO₂ between them on each side. The alloy is ordered, and its outermost plane on each face is all Si. The channel's two faces have 24 Si–O and 4 Si–H bonds, and 2 Si–Si between their own atoms. The film has just enough oxygen to close every shell. The learned potentials NEP89 and PET-MAD melted the film and cooled it over about 160 ps, with restraints that kept the faces' chosen bonds, the layers and a small dipole, and kept it from crystallising. It was chosen from several such quenches for a clean gap and a weak field in the channel, in r²SCAN, as HfO₂/SiO₂ on Si(001), whose elements were then changed. r²SCAN made and undid 12 defects in it, to let it settle, and relaxed its atoms and its period. A real interface has many local structures, and this is only one model.", "method": "Plane-wave PAW DFT in our DFT code, with waves that fade out about a cutoff of 510 eV and end at 561, the one k-point (¼, ¼, ¼) and 0.01 eV of Gaussian smearing. A model of springs sketched routes for this step, with its possible partners and the sides from which they meet. A learned potential followed those, and proposed 2 routes. The meta-GGA r²SCAN took a single point at each one's top, and relaxed the ends of each, with all atoms free in a fixed lattice. It ran a climbing-image nudged elastic band of five inner images on 1 of them. The screened hybrid HSE06 then relaxed that route's ends and band again. The values in the double range-separated hybrid HISS are single points on HSE06's structures. A charge's periodic images are removed by this study's own solution of Komsa and Pasquarello's model for layered dielectrics. A band edge is the bulk's in the same functional, lined up by the potential in its layer. Every functional's start, top and end were solved with a search for lower electronic states. This is one step at one site of one model, and another mechanism can be lower. The energies have no vibrations, tunnelling or temperature.", "known_errors": "Against 10 measured activation energies of H₂'s reaction with dangling bonds and of the H's loss, with zero-point terms, HSE06 was 0.35 eV off on average (16% of their size). That missed our marks, but beat predicting no change between like cases. The others' mean misses were: HISS 0.36 eV (17%), r²SCAN 0.39 eV (18%). At the Si and Ge of a channel, its barriers counted from H₂ in the gas were on average 0.33 eV too low (21%), and its energies to free an H atom 0.48 eV too high (18%). Some of the measured barriers count from H₂ dissolved in the oxide, which could move that first error by 0.1 eV (6%) either way. Those are all in Si, SiGe, SiC or SiO₂, and no other material's, passivant's or step's energy was checked. This stack's HSE06 barrier for holes from amorphous HfO₂ into amorphous SiO₂, as a mean over its interfaces, is 0.54 eV (53%) under the median of 2 laboratories' measurements. In 162 cases drawn at random, a wider search from another seed found a top over 0.1 eV lower in r²SCAN for 11, by up to 1.05 eV (65% of its barrier). In 124 cases, VASP's r²SCAN barrier on the same structures differed by 0.01 eV on average (0.9%).", "notes": ["In r²SCAN another route's end, with the products placed otherwise, lies 0.49 eV under this one's, so the barrier from there is that much higher.", "In HSE06, HISS and r²SCAN the start has a hole in the stack's own bands, or on atoms further from the site. Its energy then may depend on this thin cell, so no barrier or reaction energy uses it."], "conventions": "The reaction energy is the end's less the start's. Each is this route's own local minimum, with the reactants or the products side by side, and their lowest form can lie well under it. Atoms keep their numbers in the clean stack, but for added ones and the site's own H, which follow those, and z runs across the layers. Each near atom is given in one periodic image, so a bond may cross the cell's edge. An IAO charge is an atom's charge in our DFT code's intrinsic atomic orbitals. This thin cell's gap is wider than the bulk's, so it can hold a carrier on atoms that it would leave in a thick layer.", "bonds_in_HSE06": {"broken": ["Si82–Si90", "Si93–H290"], "formed": ["Si82–H290", "Si90–H290"]}, "reverse_barrier_eV": {"HSE06": 0.58, "HISS": 0.75, "r²SCAN": 0.48}, "eV over the neutral passivated site alone and a hole at the valence edge of Si₀.₇₅Ge₀.₂₅": {"top": {"HSE06": 2.53, "HISS": 2.6, "r²SCAN": 2.56}, "end": {"HSE06": 1.95, "HISS": 1.85, "r²SCAN": 2.09}}, "paths": {"HSE06": {"distance_along_it_angstrom": [0.0, 0.74, 1.61, 2.36, 2.91, 3.44, 3.87], "uncorrected_energy_eV": [0.0, 0.19, 1.21, 2.37, 2.0, 1.81, 1.78], "lengths_angstrom": {"Si82–Si90": [2.33, 2.34, 2.37, 2.51, 2.73, 2.91, 2.94], "Si82–H290": [3.22, 2.9, 2.16, 1.61, 1.6, 1.6, 1.6], "Si90–H290": [4.01, 3.42, 2.67, 2.05, 1.66, 1.61, 1.6], "Si93–H290": [1.49, 1.49, 1.51, 2.04, 2.55, 2.89, 3.05]}}, "r²SCAN": {"distance_along_it_angstrom": [0.0, 0.71, 1.6, 2.38, 2.91, 3.37, 3.87], "uncorrected_energy_eV": [0.0, 0.17, 1.17, 2.42, 2.11, 1.94, 1.9], "lengths_angstrom": {"Si82–Si90": [2.33, 2.34, 2.37, 2.51, 2.74, 2.91, 2.97], "Si82–H290": [3.22, 2.93, 2.17, 1.61, 1.6, 1.6, 1.6], "Si90–H290": [4.0, 3.43, 2.63, 2.0, 1.66, 1.6, 1.6], "Si93–H290": [1.49, 1.49, 1.52, 2.09, 2.59, 2.88, 3.07]}}}, "hydrogen's_vibrations_in_r²SCAN": {"moving_atoms_with_all_others_held": ["H290"], "harmonic_modes_per_cm": {"start": [587, 595, 2137], "top": ["1008i", 644, 1541], "end": [580, 1010, 1916]}, "zero_point_energy_to_add_eV": {"barrier": {"H": -0.07, "D": -0.05}, "reverse_barrier": {"H": -0.082, "D": -0.058}, "reaction_energy": {"H": 0.012, "D": 0.008}}}, "rates": {"about": "Estimates as (kT/h) exp(−barrier/kT), with any zero-point term above, and with no entropy or tunnelling. They are for atoms that already lie as at that end, so the supply of a reactant isn't in them. A barrier under 0.15 eV has none, nor has a path with no top between its ends, or an end that is held or that lies over a dip. The isotope ratio is from the harmonic partition functions of the modes above. An error of 0.1 eV is a factor of 18 at 125 °C, and of 6 at 400 °C.", "reverse at 125 °C": {"log10_per_second": {"HSE06": 6.6, "HISS": 4.5, "r²SCAN": 7.9}, "spread_in_decades": 3.4, "rate_over_that_with_D_for_every_moving_H": 2.1}, "reverse at 400 °C": {"log10_per_second": {"HSE06": 9.4, "HISS": 8.1, "r²SCAN": 10.2}, "spread_in_decades": 2.1, "rate_over_that_with_D_for_every_moving_H": 1.7}}, "electrons_in_HSE06": {"gap of Si₀.₇₅Ge₀.₂₅, eV": 0.91, "start": {"iao_charges": {"H290": -0.05, "Si93": 0.1, "Si82": -0.07, "Si90": 1.1}, "hirshfeld_spins": {"Si27": 0.02, "Ge17": 0.02, "Ge23": 0.02, "Si29": 0.02}}, "top": {"iao_charges": {"H290": 0.03, "Si93": 0.01, "Si82": 0.05, "Si90": 1.14}, "hirshfeld_spins": {"Si93": 0.45}, "localised orbitals over the valence edge of Si₀.₇₅Ge₀.₂₅": [{"eV": 0.21, "spin": "down", "filling": 0.0, "largest_shares": {"Si93": 0.25, "H290": 0.09, "Si82": 0.07, "Ge74": 0.06}}]}, "end": {"iao_charges": {"H290": -0.14, "Si93": 0.0, "Si82": 0.21, "Si90": 1.29}, "hirshfeld_spins": {"Si93": 0.58}, "localised orbitals over the valence edge of Si₀.₇₅Ge₀.₂₅": [{"eV": 0.33, "spin": "down", "filling": 0.0, "largest_shares": {"Si93": 0.4, "Si82": 0.08, "Si92": 0.06}}]}}, "ends_in_HSE06": {"start": [{"atom": "H290", "bonds_angstrom": {"Si93": 1.489}}, {"atom": "Si93", "bonds_angstrom": {"H290": 1.489, "Si82": 2.362, "Ge87": 2.414, "Si92": 2.44}, "bond_angles_degrees": [105.4, 107.9, 109.4, 110.3, 111.2, 112.4]}, {"atom": "Si82", "bonds_angstrom": {"Si90": 2.333, "Si77": 2.359, "Si93": 2.362, "Ge74": 2.388}, "bond_angles_degrees": [98.9, 100.9, 105.3, 109.6, 112.9, 125.1]}, {"atom": "Si90", "bonds_angstrom": {"O101": 1.614, "O98": 1.63, "Si82": 2.333, "Ge81": 2.338}, "bond_angles_degrees": [105.2, 105.5, 105.6, 109.5, 112.0, 118.6]}], "end": [{"atom": "H290", "bonds_angstrom": {"Si82": 1.604, "Si90": 1.604}, "bond_angles_degrees": [133.1]}, {"atom": "Si93", "bonds_angstrom": {"Si82": 2.334, "Ge87": 2.394, "Si92": 2.431}, "bond_angles_degrees": [101.9, 106.9, 114.3]}, {"atom": "Si82", "bonds_angstrom": {"H290": 1.604, "Si93": 2.334, "Si77": 2.348, "Ge74": 2.369}, "bond_angles_degrees": [93.2, 99.6, 102.6, 112.1, 116.2, 132.6]}, {"atom": "Si90", "bonds_angstrom": {"O101": 1.586, "O98": 1.596, "H290": 1.604, "Ge81": 2.3}, "bond_angles_degrees": [95.2, 104.0, 111.4, 111.7, 112.2, 119.4]}]}, "near_atoms_in_HSE06_angstrom": {"start": {"H290": [1.06, -1.32, 1.31], "Si82": [0.04, 0.06, -1.42], "Si93": [0.81, -1.74, -0.1], "Si90": [-1.61, 1.23, -0.26], "O101": [-1.19, 2.03, 1.08], "O98": [-2.68, 0.1, 0.21], "Si77": [1.42, 1.46, -2.73], "Ge74": [-1.29, -1.17, -2.98], "Si92": [-0.99, -3.39, -0.15], "O120": [-1.58, 0.63, 3.24], "Si119": [-1.66, 2.11, 2.63], "Si89": [-3.7, -1.1, -0.2], "Si83": [-2.6, -2.57, -1.63], "Ge87": [2.79, -2.64, -1.15], "O103": [-1.77, -3.51, 1.32], "Si85": [2.74, 2.83, -1.34], "Ge81": [-2.68, 2.8, -1.62], "O105": [3.92, 0.92, 1.15], "O289": [3.21, 0.23, 3.62], "Si68": [0.14, -2.6, -4.21], "Si69": [2.76, 0.07, -4.1], "O272": [-3.18, 2.71, 2.73], "Ge79": [1.44, -3.97, -2.74], "Ge73": [-4.07, 1.38, -2.94], "O201": [2.42, -2.09, 4.63], "H102": [-3.46, 4.54, 0.84], "Si91": [-4.22, 3.94, -0.27]}, "top, those over 0.1 Å from the start": {"H290": [0.0, 0.0, 0.0], "Si82": [0.08, -0.03, -1.61], "Si93": [0.8, -1.86, -0.27], "Ge74": [-1.43, -1.22, -3.04]}, "end, those over 0.1 Å from the start": {"H290": [-0.32, 0.93, -0.61], "Si82": [0.25, -0.14, -1.65], "Si93": [0.85, -1.85, -0.18], "Si90": [-1.8, 1.39, -0.2], "O101": [-1.36, 2.14, 1.13], "O98": [-2.54, 0.01, 0.13], "Si77": [1.51, 1.46, -2.82], "Si119": [-1.7, 2.15, 2.72], "Ge81": [-2.72, 2.83, -1.73], "O272": [-3.21, 2.74, 2.83]}}, "run_times": ["r²SCAN relaxation in our DFT code (289 atoms): 197 s on 16 vCPUs (AMD EPYC).", "r²SCAN single point with a search for lower states in our DFT code (289 atoms): 242 s on 32 vCPUs (AMD EPYC).", "sketches of the reaction's routes from a model of springs: 4 s on 2 vCPUs (AMD EPYC).", "searches for saddles and their ends with a learned potential, and not DFT (289 atoms): 13 s on one shared H100.", "r²SCAN single point in our DFT code, 2 runs (289 atoms): 111 s each on 32 vCPUs (AMD EPYC, Intel Xeon).", "r²SCAN relaxation of a reaction's end in our DFT code, 2 runs (289 atoms): 186 to 442 s each on 32 vCPUs (Intel Xeon).", "r²SCAN relaxation of a reaction's end in our DFT code, 2 runs (289 atoms): 20 to 32 s each on one H100.", "r²SCAN elastic band in our DFT code (289 atoms): 126 s on one H100.", "r²SCAN single point with a search for lower states in our DFT code, 3 runs (289 atoms): 20 to 29 s each on one H100.", "HSE06 relaxation in our DFT code (289 atoms): 642 s on 32 vCPUs (AMD EPYC).", "HSE06 single point with a search for lower states in our DFT code (289 atoms): 87 s on one H200.", "HSE06 relaxation of a reaction's end in our DFT code (289 atoms): 1,215 s on 32 vCPUs (AMD EPYC).", "HSE06 relaxation of a reaction's end in our DFT code (289 atoms): 40 s on one H100.", "HSE06 elastic band in our DFT code (289 atoms): 468 s on one H100.", "HSE06 single point with a search for lower states in our DFT code, 3 runs (289 atoms): 73 to 90 s each on one H100.", "HISS single point with a search for lower states in our DFT code, 4 runs (289 atoms): 85 to 129 s each on one H100.", "r²SCAN displacements of hydrogen in our DFT code, 3 runs (289 atoms): 637 to 1,071 s each on 32 vCPUs (AMD EPYC 9755)."]}